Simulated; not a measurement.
{"material": "amorphous SiO₂/largely crystalline HfO₂ with an oxide layer of 75% Ta and 25% V", "family": "dipole layers between amorphous silica and largely crystalline hafnia", "design": {"dopant": "Ta", "codopant": "V", "share": 25}, "added_cations_1e14_per_cm2": {"Ta": 5.44, "V": 1.81}, "method": "Learned potentials made this structure. NEP89 quenched the two films, and PET-MAD relaxed them, and then, with every mass set to 25 u, melted the middle of the stack at 5000 K, held it at 3200 K for 4.5 ps, cooled it to 1400 K in 9 ps and then to 100 K, and relaxed it. r²SCAN at 500 eV (PAW, Γ point, dipole correction) then relaxed it for up to 12 steps, towards 0.12 eV/Å. Atoms tagged 0 stayed where the potentials put them, and those tagged 2 moved as one body. The undoped stacks' and crystalline oxides' values were calculated beforehand in the DFT code, with the same PAW files. A threshold shift is the vacuum step of a blank, which is the same stack with a layer of HfO₂, less this stack's.", "check_against_measurements": "This method missed its check: for six elements, differences between mean shifts were 0.32 V off, where 0.25 was allowed and predicting no change gives 0.44. That supports a large change's direction, and not its size. The other quantities are unchecked. No measured shift was compared for V.", "limits": "There is no silicon channel, gate metal or fixed charge, and the layer was put at the interface by hand. The potentials have no explicit long-range electrostatics. PET-MAD's energies favour large dipoles more than r²SCAN's do, so it probably exaggerates differences between layers. The slab's free faces can set its gap. The melt's height is fixed by an assumed volume for each oxide, which the added thickness mostly repeats.", "note": "This is one small glass. Its step scatters from glass to glass by 0.6 to 1.2 V, depending on the layer, so only the mean of many is a prediction. A state's shares are as the DFT code divides it among the atoms, and another division would give other shares.", "zero_of_the_shifts": "The blank only adds HfO₂ to HfO₂, which should shift nothing, yet its vacuum step lies 0.26 ± 0.05 V from that of the stack with no layer, for an unknown cause. So the zero of these shifts is unsure by about that much, and those from the blank were mostly more negative than the measured ones. This layer's mean shift is negative from the blank and positive from the stack with no layer, so the calculation doesn't show which way it moves a threshold.", "threshold_shift_of_all_cells_V": {"mean": -0.199, "standard_error": 0.051, "cells": 126, "mean_from_the_stack_with_no_layer": 0.058}, "r2SCAN": {"vacuum_step_hafnia_less_silica_eV": -0.837, "slab_gap_eV": 1.177, "highest_filled_state_shares": {"O": 0.96, "Si": 0.0, "Hf": 0.03, "Ta": 0.01, "V": 0.0}, "lowest_empty_state_shares": {"O": 0.25, "Si": 0.01, "Hf": 0.0, "Ta": 0.03, "V": 0.7}, "threshold_shift_V": -1.021, "largest_force_left_eV_per_angstrom": 0.532, "dopants": {"Ta": {"effective_coordination_number": 5.4, "oxygen_bond_angstrom": 1.977, "share_of_its_oxygens_on_Si": 0.14, "share_of_its_oxygens_on_Hf": 0.61}, "V": {"effective_coordination_number": 4.0, "oxygen_bond_angstrom": 1.73, "share_of_its_oxygens_on_Si": 0.56, "share_of_its_oxygens_on_Hf": 0.11}}, "Si_O_Si_bridges": 45, "oxygens_on_one_Si": 7, "O_O_bonds": 0}, "structure_from_the_learned_potentials": {"cell_angstrom": [10.5, 10.5, 30.0], "elements": "O O Si O Si O O O O O Si Si O O O O O O O Si O O Si O O O O O Si O O O O Si O Si O Si O O Si O O O Si O O O Si O Si Si Si Si Si O O O O O O O O O Si Si Si Si O Si O Si Hf O O O Hf Hf O O O O O O Hf Hf O O O O O O O O O O O O O O O Hf Hf O O Hf Hf O O Hf Hf O O O Hf O O Hf Hf Hf O Hf O O O O O Hf O O Hf Hf O Hf O O O O Hf Hf O O Hf Hf O O Ta O O O O V Ta O Ta Ta V Ta O O O O O O O O O O O O O Ta", "tags": "0001001101111000001110110011010100000101011001001011111111001111100000001122122121212221211112212222221121111222212211221121211222112111121211121111111111111111111111111111", "positions_angstrom": [[3.497, 2.172, 6.42], [4.709, 10.22, 8.747], [0.591, 2.062, 8.782], [7.385, 2.532, 9.555], [2.102, 1.363, 6.43], [1.678, 7.81, 5.322], [0.894, 2.062, 10.349], [6.221, 4.37, 13.31], [9.574, 1.588, 8.438], [8.821, 0.458, 10.582], [6.046, 3.434, 9.392], [9.806, 4.985, 11.723], [5.565, 4.02, 10.824], [1.025, 2.388, 5.765], [9.637, 4.157, 6.513], [4.038, 8.484, 5.974], [7.383, 0.137, 8.389], [5.687, 0.768, 6.58], [6.124, 8.022, 15.282], [7.504, 3.353, 13.007], [10.163, 5.61, 10.248], [10.448, 8.305, 9.055], [4.746, 10.111, 10.389], [8.394, 4.134, 11.871], [1.365, 6.654, 7.703], [8.922, 6.267, 8.134], [8.473, 7.485, 10.59], [2.308, 7.796, 9.985], [2.509, 8.99, 6.08], [4.366, 1.55, 13.73], [2.26, 10.498, 5.555], [3.632, 0.299, 11.367], [4.19, 7.248, 8.351], [8.236, 1.189, 9.257], [9.948, 6.637, 5.787], [6.011, 10.142, 7.721], [7.526, 5.428, 6.093], [3.873, 7.401, 9.917], [5.747, 3.474, 6.495], [5.731, 9.658, 13.222], [4.978, 2.168, 7.035], [9.718, 6.335, 12.645], [0.432, 3.906, 12.176], [4.911, 2.234, 8.678], [9.001, 5.64, 6.642], [7.697, 7.912, 13.109], [5.216, 6.1, 6.455], [1.629, 1.094, 7.979], [0.823, 2.357, 11.924], [0.963, 3.523, 8.142], [6.203, 8.116, 13.694], [9.523, 6.935, 9.463], [6.534, 0.39, 12.48], [3.174, 0.759, 12.882], [8.954, 7.691, 12.154], [4.744, 8.516, 10.664], [4.095, 6.033, 10.729], [2.222, 2.055, 12.641], [6.573, 4.87, 8.548], [2.074, 9.091, 7.633], [8.063, 0.135, 13.013], [6.17, 0.189, 10.915], [10.338, 1.226, 12.562], [2.632, 10.115, 13.845], [9.379, 0.051, 12.03], [6.244, 4.941, 6.941], [4.938, 7.596, 6.983], [1.471, 7.997, 8.628], [6.199, 8.6, 7.255], [1.042, 6.544, 6.104], [1.518, 5.007, 5.82], [0.704, 3.779, 6.54], [9.857, 9.139, 20.56], [1.119, 2.768, 21.002], [6.318, 6.626, 22.862], [9.818, 4.103, 22.673], [6.473, 3.549, 20.72], [8.068, 5.511, 23.155], [8.064, 9.39, 24.608], [8.136, 10.418, 20.946], [6.318, 4.102, 22.671], [8.257, 2.633, 20.676], [2.818, 6.625, 22.864], [10.033, 2.651, 18.994], [4.567, 5.512, 23.154], [1.066, 0.263, 23.14], [8.071, 6.951, 24.675], [9.206, 1.044, 16.985], [9.817, 1.382, 22.854], [1.052, 0.009, 21.066], [9.663, 5.632, 19.038], [4.393, 2.712, 20.614], [4.831, 8.072, 20.597], [4.565, 9.391, 24.612], [4.568, 6.95, 24.678], [1.054, 5.321, 20.855], [6.315, 9.354, 22.659], [4.566, 4.137, 24.624], [9.818, 6.628, 22.853], [4.566, 1.695, 24.669], [9.818, 9.357, 22.657], [6.318, 8.1, 24.245], [8.437, 1.025, 15.183], [4.576, 0.03, 20.965], [2.818, 9.352, 22.658], [9.988, 9.608, 16.953], [9.732, 4.092, 20.492], [2.993, 5.225, 19.142], [4.484, 5.346, 21.088], [1.066, 5.511, 23.153], [9.818, 8.099, 24.24], [1.068, 4.137, 24.625], [1.067, 1.694, 24.671], [10.098, 10.46, 19.011], [2.818, 8.1, 24.246], [2.817, 1.378, 22.853], [6.252, 7.65, 18.377], [6.36, 9.485, 20.184], [9.818, 2.844, 24.253], [6.317, 2.844, 24.251], [1.449, 9.757, 16.589], [1.045, 1.433, 19.551], [8.066, 4.137, 24.627], [7.511, 2.864, 17.818], [2.816, 4.101, 22.67], [1.056, 8.012, 20.554], [3.198, 3.567, 15.488], [4.566, 0.262, 23.139], [1.063, 6.95, 24.675], [6.317, 1.378, 22.857], [8.318, 1.36, 18.965], [2.781, 3.932, 20.663], [8.067, 1.695, 24.673], [2.945, 9.14, 20.457], [2.754, 0.279, 19.174], [5.398, 6.86, 12.88], [8.216, 7.947, 20.021], [1.066, 9.39, 24.611], [1.171, 6.514, 19.084], [8.067, 0.265, 23.14], [6.317, 1.54, 19.72], [8.264, 8.294, 16.864], [4.678, 6.494, 19.349], [2.817, 2.844, 24.249], [2.583, 7.721, 15.242], [9.899, 9.029, 12.13], [2.975, 4.21, 17.351], [8.403, 2.842, 14.227], [10.267, 7.855, 18.202], [5.122, 10.111, 18.497], [3.794, 4.607, 12.962], [2.754, 9.27, 15.506], [6.354, 4.179, 17.322], [2.959, 7.679, 18.953], [8.374, 7.013, 18.294], [6.186, 9.233, 16.913], [5.008, 5.332, 12.048], [4.453, 1.375, 19.13], [5.911, 3.363, 15.57], [7.585, 5.605, 17.178], [6.781, 0.168, 15.842], [2.447, 2.79, 18.697], [4.752, 2.686, 17.791], [9.618, 10.0, 15.042], [1.498, 5.262, 17.243], [6.053, 4.777, 19.174], [7.995, 5.065, 21.081], [7.451, 10.053, 18.405], [4.552, 5.297, 17.197], [6.566, 2.027, 12.615], [4.297, 9.508, 16.273], [4.594, 3.317, 14.292]]}, "structure_after_r2SCAN": {"cell_angstrom": [10.5, 10.5, 30.0], "elements": "O O Si O Si O O O O O Si Si O O O O O O O Si O O Si O O O O O Si O O O O Si O Si O Si O O Si O O O Si O O O Si O Si Si Si Si Si O O O O O O O O O Si Si Si Si O Si O Si Hf O O O Hf Hf O O O O O O Hf Hf O O O O O O O O O O O O O O O Hf Hf O O Hf Hf O O Hf Hf O O O Hf O O Hf Hf Hf O Hf O O O O O Hf O O Hf Hf O Hf O O O O Hf Hf O O Hf Hf O O Ta O O O O V Ta O Ta Ta V Ta O O O O O O O O O O O O O Ta", "tags": "0001001101111000001110110011010100000101011001001011111111001111100000001122122121212221211112212222221121111222212211221121211222112111121211121111111111111111111111111111", "positions_angstrom": [[3.497, 2.172, 6.42], [4.709, 10.22, 8.747], [0.591, 2.062, 8.782], [7.397, 2.541, 9.534], [2.102, 1.363, 6.43], [1.678, 7.81, 5.322], [0.917, 2.044, 10.345], [6.367, 4.536, 13.26], [9.574, 1.588, 8.438], [8.77, 0.45, 10.572], [6.054, 3.428, 9.378], [9.932, 5.023, 11.68], [5.599, 4.018, 10.814], [1.025, 2.388, 5.765], [9.637, 4.157, 6.513], [4.038, 8.484, 5.974], [7.383, 0.137, 8.389], [5.687, 0.768, 6.58], [6.166, 7.935, 15.217], [7.651, 3.511, 12.982], [10.279, 5.64, 10.203], [10.448, 8.305, 9.055], [4.714, 10.105, 10.37], [8.495, 4.208, 11.772], [1.365, 6.654, 7.703], [8.922, 6.267, 8.134], [8.488, 7.436, 10.58], [2.323, 7.798, 9.979], [2.509, 8.99, 6.08], [4.607, 1.242, 13.34], [2.26, 10.498, 5.555], [3.428, 0.146, 11.196], [4.19, 7.248, 8.351], [8.236, 1.189, 9.257], [9.948, 6.637, 5.787], [6.011, 10.142, 7.721], [7.526, 5.428, 6.093], [3.888, 7.407, 9.918], [5.747, 3.474, 6.495], [5.713, 9.547, 13.156], [4.978, 2.168, 7.035], [9.839, 6.374, 12.598], [0.524, 3.908, 12.146], [4.911, 2.234, 8.678], [9.001, 5.64, 6.642], [7.716, 7.817, 13.091], [5.216, 6.1, 6.455], [1.629, 1.094, 7.979], [0.842, 2.334, 11.924], [0.963, 3.523, 8.142], [6.22, 8.068, 13.633], [9.548, 6.93, 9.452], [6.238, 0.526, 12.606], [3.157, 0.62, 12.73], [8.976, 7.687, 12.136], [4.814, 8.508, 10.626], [4.104, 6.02, 10.701], [2.251, 1.967, 12.636], [6.573, 4.87, 8.548], [2.074, 9.091, 7.633], [7.887, 0.268, 12.971], [5.98, 0.383, 10.992], [10.261, 1.272, 12.532], [2.657, 10.012, 13.726], [9.239, 0.095, 12.057], [6.244, 4.941, 6.941], [4.938, 7.596, 6.983], [1.471, 7.997, 8.628], [6.199, 8.6, 7.255], [1.042, 6.544, 6.104], [1.518, 5.007, 5.82], [0.704, 3.779, 6.54], [10.071, 9.105, 20.31], [1.338, 2.714, 20.726], [6.529, 6.587, 22.577], [10.029, 4.064, 22.388], [6.666, 3.521, 20.442], [8.279, 5.472, 22.87], [8.274, 9.351, 24.323], [8.344, 10.378, 20.677], [6.529, 4.063, 22.386], [8.449, 2.609, 20.434], [3.028, 6.586, 22.579], [10.22, 2.602, 18.751], [4.778, 5.473, 22.869], [1.277, 0.224, 22.855], [8.282, 6.912, 24.39], [9.376, 1.034, 16.79], [10.028, 1.344, 22.569], [1.267, -0.05, 20.782], [9.901, 5.58, 18.749], [4.579, 2.665, 20.348], [5.007, 8.021, 20.366], [4.776, 9.352, 24.327], [4.778, 6.911, 24.392], [1.291, 5.28, 20.53], [6.526, 9.315, 22.374], [4.777, 4.098, 24.338], [10.029, 6.589, 22.568], [4.776, 1.656, 24.384], [10.029, 9.318, 22.372], [6.529, 8.062, 23.96], [8.553, 1.121, 15.035], [4.781, -0.016, 20.699], [3.028, 9.313, 22.373], [10.118, 9.587, 16.68], [9.934, 4.051, 20.218], [3.247, 5.159, 18.787], [4.685, 5.293, 20.799], [1.277, 5.472, 22.868], [10.029, 8.06, 23.954], [1.279, 4.098, 24.34], [1.278, 1.656, 24.386], [10.297, 10.393, 18.742], [3.028, 8.061, 23.96], [3.027, 1.339, 22.568], [6.47, 7.593, 18.177], [6.566, 9.411, 19.956], [10.028, 2.805, 23.967], [6.528, 2.805, 23.966], [1.587, 9.722, 16.4], [1.246, 1.387, 19.274], [8.277, 4.098, 24.342], [7.697, 2.826, 17.576], [3.026, 4.062, 22.384], [1.235, 7.959, 20.182], [3.472, 3.24, 15.218], [4.776, 0.223, 22.854], [1.273, 6.911, 24.39], [6.528, 1.339, 22.571], [8.504, 1.316, 18.741], [2.974, 3.908, 20.357], [8.278, 1.656, 24.388], [3.142, 9.098, 20.18], [2.967, 0.242, 18.915], [5.362, 6.862, 12.827], [8.48, 7.895, 19.731], [1.277, 9.351, 24.326], [1.39, 6.452, 18.726], [8.278, 0.226, 22.854], [6.515, 1.493, 19.464], [8.402, 8.284, 16.602], [4.882, 6.471, 19.102], [3.028, 2.805, 23.964], [2.86, 7.66, 15.158], [9.808, 9.086, 12.126], [3.197, 4.088, 17.012], [8.61, 3.0, 14.142], [10.476, 7.74, 17.774], [5.311, 10.004, 18.296], [3.908, 4.502, 12.914], [2.928, 9.225, 15.379], [6.552, 4.143, 17.042], [3.181, 7.633, 18.674], [8.602, 6.961, 18.006], [6.369, 9.221, 16.734], [5.05, 5.345, 12.008], [4.663, 1.329, 18.893], [6.133, 3.158, 15.335], [7.798, 5.557, 16.893], [6.925, 0.17, 15.663], [2.611, 2.742, 18.402], [4.955, 2.64, 17.563], [9.711, 10.087, 14.793], [1.734, 5.159, 16.887], [6.218, 4.736, 18.871], [8.186, 5.04, 20.771], [7.652, 10.001, 18.187], [4.767, 5.164, 16.768], [6.565, 2.236, 12.747], [4.452, 9.631, 16.059], [4.888, 3.136, 14.005]]}, "run_times": ["melt and quench of 2 cells with the learned potential PET-MAD, 64 runs (172 atoms): 2,149 to 5,078 s each on 4 vCPUs (AMD EPYC, Intel Xeon).", "r²SCAN relaxation, 128 runs (172 atoms): 144 to 738 s each on 16 vCPUs (AMD EPYC, Intel Xeon).", "HSE06 single point, 4 runs (172 atoms): 580 to 1,245 s each on 16 vCPUs (AMD EPYC, Intel Xeon)."]}